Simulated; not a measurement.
{"formula": "Pd5InTe", "space_group": "P4/mmm", "property": "plasma frequency and Fermi velocity", "method": {"name": "r²SCAN", "program": "The DFT code and BoltzTraP2 26.3.1", "known_error": "In our tests on 28 metals, its plasma frequencies missed the measured ones by 13% in the median and were mostly too high, most of all in the magnets Fe and FeSn, at 1.7 and 2.6 times the measured."}, "notes": ["BoltzTraP2 interpolated the bands from 405 irreducible k-points. The sums over the Fermi surface are at 300 K, without spin–orbit coupling. The plasma frequency is Drude's, unscreened. All electrons are taken to have one mean free path λ, which isn't calculated. Correlations that make electrons heavier are left out."], "structure": {"cell": {"a": 4.089, "c": 7.346}, "sites": [["Pd", "1a", 0, 0, 0], ["Pd", "4i", 0, 0.5, 0.2646], ["In", "1c", 0.5, 0.5, 0], ["Te", "1b", 0, 0, 0.5]], "relaxed_in": "r²SCAN", "starting_structure": "a calculated one from the Alexandria database"}, "values": {"plasma_frequency_eV": 3.55, "rms_fermi_velocity_1e5_m_per_s": 4.49, "resistivity_times_mean_free_path_1e-16_ohm_m2": 19.7, "lowest_plasma_frequency_eV": 3.46, "highest_plasma_frequency_eV": 3.72, "resistivity_times_mean_free_path_along_best_axis_1e-16_ohm_m2": 19.4, "resistivity_times_mean_free_path_along_worst_axis_1e-16_ohm_m2": 19.8}, "ground_state": {"method": "r²SCAN", "program": "dft", "energy_above_hull_meV_per_atom": 2, "magnetic_order": "none"}, "notes_on_the_results": {"notes": ["The plasma frequency is 3.46 eV in the ab plane and 3.72 along c, with a root mean square of 3.55. On their own k-mesh, these sums have 0.42 states per eV and atom at the Fermi level.", "The resistivity times λ is 19.8 × 10⁻¹⁶ Ω m² in the ab plane and 19.4 along c, with a harmonic mean of 19.7."]}, "run_times": {"this_property": ["r²SCAN single point with band energies, 2 runs (7 atoms, 384 k-points): 15 s (bands at 72 k-points) and 16 s (bands at 168 k-points) on 4 vCPUs (AMD EPYC).", "r²SCAN single point with band energies, 3 runs (7 atoms, 384 k-points): from 9 s (bands at 405 k-points) to 15 s (bands at 320 k-points) on 16 vCPUs (AMD EPYC), summing to 37 s.", "BoltzTraP2, band interpolation and Boltzmann transport, 3 runs (7 atoms): from 8 s (5 bands, 72 irreducible k-points) to 9 s (6 bands, 405 irreducible k-points) on 4 vCPUs (AMD EPYC), summing to 25 s.", "Together these used 14 vCPU-minutes."]}}